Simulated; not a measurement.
{"material": "amorphous SiO₂/largely crystalline HfO₂ with an oxide layer of 50% Hg and 50% La", "family": "dipole layers between amorphous silica and largely crystalline hafnia", "design": {"dopant": "La", "codopant": "Hg", "share": 50}, "added_cations_1e14_per_cm2": {"Hg": 3.63, "La": 3.63}, "method": "Learned potentials made this structure. NEP89 quenched the two films, and PET-MAD relaxed them, and then, with every mass set to 25 u, melted the middle of the stack at 5000 K, held it at 3200 K for 4.5 ps, cooled it to 1400 K in 9 ps and then to 100 K, and relaxed it. r²SCAN at 500 eV (PAW, Γ point, dipole correction) then relaxed it for up to 12 steps, towards 0.12 eV/Å. Atoms tagged 0 stayed where the potentials put them, and those tagged 2 moved as one body. The undoped stacks' and crystalline oxides' values were calculated beforehand in the DFT code, with the same PAW files. A threshold shift is the vacuum step of a blank, which is the same stack with a layer of HfO₂, less this stack's.", "check_against_measurements": "This method missed its check: for six elements, differences between mean shifts were 0.32 V off, where 0.25 was allowed and predicting no change gives 0.44. That supports a large change's direction, and not its size. The other quantities are unchecked. No measured shift was compared for Hg.", "limits": "There is no silicon channel, gate metal or fixed charge, and the layer was put at the interface by hand. The potentials have no explicit long-range electrostatics. PET-MAD's energies favour large dipoles more than r²SCAN's do, so it probably exaggerates differences between layers. The slab's free faces can set its gap. The melt's height is fixed by an assumed volume for each oxide, which the added thickness mostly repeats.", "note": "This is one small glass. Its step scatters from glass to glass by 0.6 to 1.2 V, depending on the layer, so only the mean of many is a prediction. A state's shares are as the DFT code divides it among the atoms, and another division would give other shares.", "zero_of_the_shifts": "The blank only adds HfO₂ to HfO₂, which should shift nothing, yet its vacuum step lies 0.26 ± 0.05 V from that of the stack with no layer, for an unknown cause. So the zero of these shifts is unsure by about that much, and those from the blank were mostly more negative than the measured ones.", "r2SCAN": {"vacuum_step_hafnia_less_silica_eV": -1.035, "slab_gap_eV": 0.598, "highest_filled_state_shares": {"Si": 0.01, "O": 0.82, "Hf": 0.01, "Hg": 0.01, "La": 0.16}, "lowest_empty_state_shares": {"Si": 0.02, "O": 0.47, "Hf": 0.01, "Hg": 0.48, "La": 0.01}, "threshold_shift_V": -0.37, "largest_force_left_eV_per_angstrom": 2.168, "dopants": {"Hg": {"effective_coordination_number": 2.27, "oxygen_bond_angstrom": 2.083, "share_of_its_oxygens_on_Si": 0.67, "share_of_its_oxygens_on_Hf": 0.33}, "La": {"effective_coordination_number": 4.79, "oxygen_bond_angstrom": 2.375, "share_of_its_oxygens_on_Si": 0.62, "share_of_its_oxygens_on_Hf": 0.25}}, "Si_O_Si_bridges": 41, "oxygens_on_one_Si": 14, "O_O_bonds": 0}, "structure_from_the_learned_potentials": {"cell_angstrom": [10.5, 10.5, 29.0], "elements": "Si O Si O O Si Si O Si O O O O Si O Si O O O O Si O Si O O Si Si Si O O O O Si O O Si O O O Si O O O Si O Si O O O O O O O Si Si O O O O O O O Si Si Si O Si O O Si O O O Hf O O O Hf Hf O Hf O O O O O O O O O O Hf O O O Hf O O O Hf O O O O O Hf O O O Hf O Hf O Hf Hf O Hf O O O O O Hf Hf O Hf Hf O O O Hf O Hf Hf O O Hf O O O Hf O Hf Hf Hg Hg La O La La O O O O Hg La Hg O O O O O", "tags": "000011000110111111111010000111101010110101001101010011001110000000001100122111212212122122211111112122112221221221221211122211112212211221222111111111111111111111", "positions_angstrom": [[4.75, 7.036, 8.505], [2.42, 5.132, 5.759], [0.911, 1.338, 6.024], [9.968, 1.146, 5.255], [7.763, 1.13, 11.923], [7.225, 5.475, 9.189], [4.015, 5.354, 6.136], [6.361, 6.863, 8.715], [9.177, 10.267, 5.688], [10.182, 7.447, 9.585], [5.58, 10.119, 11.368], [8.077, 5.046, 7.857], [5.04, 7.682, 12.4], [6.326, 1.082, 11.14], [5.997, 4.522, 9.731], [9.441, 10.055, 16.128], [3.328, 4.202, 10.028], [9.417, 3.027, 11.285], [4.43, 1.102, 9.135], [1.474, 9.13, 9.464], [1.977, 4.803, 9.241], [4.184, 5.686, 7.745], [4.484, 8.82, 11.338], [8.884, 2.545, 7.969], [4.571, 6.675, 5.348], [6.017, 2.934, 6.111], [1.333, 4.062, 6.352], [4.533, 6.229, 13.033], [0.321, 0.332, 15.767], [0.66, 5.816, 14.737], [3.112, 9.448, 11.863], [9.097, 10.41, 7.328], [9.902, 5.041, 13.977], [2.568, 8.235, 5.368], [10.065, 5.382, 12.358], [8.727, 3.839, 6.996], [8.425, 8.212, 12.176], [6.954, 1.128, 9.633], [7.56, 3.459, 5.907], [9.729, 4.59, 10.97], [10.188, 4.301, 6.359], [5.361, 2.474, 11.295], [1.618, 2.688, 5.518], [0.97, 7.788, 8.72], [1.988, 6.426, 8.874], [9.34, 1.394, 11.376], [4.386, 8.223, 7.444], [10.388, 0.549, 12.258], [6.209, 0.022, 7.363], [9.653, 0.846, 9.804], [0.701, 8.116, 7.186], [10.209, 9.089, 5.167], [0.6, 4.577, 10.081], [1.861, 6.927, 14.529], [6.171, 10.5, 5.733], [0.667, 1.459, 7.623], [8.388, 5.322, 10.34], [4.776, 4.967, 12.027], [4.356, 7.875, 9.925], [5.818, 1.536, 5.272], [7.659, 10.104, 5.158], [1.819, 3.884, 7.874], [4.148, 8.184, 5.822], [5.887, 1.155, 8.473], [1.2, 8.951, 5.882], [4.926, 4.071, 5.719], [9.696, 1.158, 8.214], [5.078, 9.391, 5.232], [5.54, 6.094, 14.275], [4.83, 3.974, 10.735], [1.77, 10.483, 5.893], [5.759, 2.565, 7.682], [4.126, 7.703, 20.033], [4.27, 2.454, 23.418], [0.269, 9.458, 21.83], [6.702, 4.197, 20.241], [3.966, 9.248, 18.093], [5.303, 9.475, 19.656], [6.936, 7.704, 22.315], [3.911, 6.069, 18.156], [4.272, 5.953, 23.417], [3.126, 0.705, 23.84], [9.402, 0.7, 19.718], [5.568, 7.703, 23.788], [1.411, 7.708, 20.192], [0.272, 5.956, 21.829], [5.52, 9.457, 21.831], [9.1, 5.925, 18.12], [0.317, 4.204, 23.784], [8.046, 2.454, 22.026], [8.048, 5.955, 22.024], [2.642, 4.399, 18.305], [6.642, 7.661, 20.052], [1.246, 8.196, 13.751], [2.877, 3.945, 16.46], [5.277, 5.945, 19.696], [9.342, 2.682, 18.084], [1.401, 0.664, 20.167], [8.376, 4.205, 23.837], [10.469, 6.023, 19.698], [5.517, 2.456, 21.831], [3.128, 7.705, 23.839], [1.66, 2.389, 18.224], [9.372, 7.803, 19.786], [0.266, 2.453, 21.827], [9.521, 2.453, 23.414], [3.125, 4.205, 23.842], [6.806, 9.582, 18.368], [5.567, 4.203, 23.787], [9.524, 9.454, 23.418], [6.643, 0.744, 20.237], [9.521, 5.953, 23.415], [0.32, 0.706, 23.787], [8.051, 4.229, 18.63], [1.684, 4.205, 22.314], [2.798, 9.455, 22.027], [2.669, 0.452, 18.03], [5.52, 5.954, 21.83], [2.558, 2.17, 13.94], [9.325, 9.424, 17.743], [1.426, 4.197, 20.143], [8.378, 0.706, 23.842], [4.272, 9.455, 23.416], [6.934, 0.705, 22.316], [6.639, 5.796, 18.259], [0.028, 9.483, 19.64], [7.792, 7.639, 18.24], [6.737, 2.521, 18.207], [2.795, 2.455, 22.029], [2.799, 5.954, 22.028], [5.46, 2.428, 19.759], [5.568, 0.706, 23.789], [1.684, 0.704, 22.312], [2.673, 7.684, 18.538], [4.219, 4.023, 19.565], [8.046, 9.455, 22.034], [1.686, 7.704, 22.313], [4.225, 0.908, 19.326], [8.377, 7.702, 23.841], [0.319, 7.706, 23.786], [6.934, 4.204, 22.313], [9.412, 4.248, 20.084], [7.959, 0.811, 18.272], [0.185, 2.448, 19.673], [4.784, 7.327, 16.165], [2.936, 10.383, 9.197], [2.009, 10.447, 13.931], [2.642, 7.39, 15.929], [1.062, 2.687, 15.723], [10.394, 8.56, 11.616], [1.359, 6.008, 18.233], [1.422, 9.346, 18.181], [9.119, 8.875, 15.128], [8.413, 5.547, 14.441], [6.778, 4.028, 14.648], [7.469, 7.765, 14.058], [4.417, 2.874, 14.602], [8.254, 0.679, 16.33], [2.961, 0.679, 16.176], [2.993, 6.256, 13.52], [9.996, 3.495, 14.33], [6.801, 7.719, 16.469]]}, "structure_after_r2SCAN": {"cell_angstrom": [10.5, 10.5, 29.0], "elements": "Si O Si O O Si Si O Si O O O O Si O Si O O O O Si O Si O O Si Si Si O O O O Si O O Si O O O Si O O O Si O Si O O O O O O O Si Si O O O O O O O Si Si Si O Si O O Si O O O Hf O O O Hf Hf O Hf O O O O O O O O O O Hf O O O Hf O O O Hf O O O O O Hf O O O Hf O Hf O Hf Hf O Hf O O O O O Hf Hf O Hf Hf O O O Hf O Hf Hf O O Hf O O O Hf O Hf Hf Hg Hg La O La La O O O O Hg La Hg O O O O O", "tags": "000011000110111111111010000111101010110101001101010011001110000000001100122111212212122122211111112122112221221221221211122211112212211221222111111111111111111111", "positions_angstrom": [[4.75, 7.036, 8.505], [2.42, 5.132, 5.759], [0.911, 1.338, 6.024], [9.968, 1.146, 5.255], [7.772, 1.226, 11.932], [7.21, 5.491, 9.156], [4.015, 5.354, 6.136], [6.361, 6.863, 8.715], [9.177, 10.267, 5.688], [10.184, 7.391, 9.552], [5.684, 10.103, 11.435], [8.077, 5.046, 7.857], [4.93, 7.691, 12.394], [6.342, 1.116, 11.129], [5.997, 4.498, 9.687], [9.322, 10.393, 15.47], [3.314, 4.187, 9.991], [9.386, 3.176, 11.291], [4.479, 1.023, 9.214], [1.414, 9.167, 9.437], [1.979, 4.828, 9.207], [4.184, 5.686, 7.745], [4.501, 8.872, 11.267], [8.884, 2.545, 7.969], [4.571, 6.675, 5.348], [6.017, 2.934, 6.111], [1.333, 4.062, 6.352], [4.404, 6.208, 12.908], [0.225, 0.737, 15.365], [0.548, 6.094, 14.562], [3.194, 9.641, 11.718], [9.097, 10.41, 7.328], [9.648, 5.692, 13.772], [2.568, 8.235, 5.368], [10.11, 5.604, 12.198], [8.727, 3.839, 6.996], [8.142, 8.368, 11.544], [6.963, 1.156, 9.633], [7.56, 3.459, 5.907], [9.724, 4.722, 10.882], [10.188, 4.301, 6.359], [5.34, 2.482, 11.306], [1.618, 2.688, 5.518], [0.97, 7.788, 8.72], [2.035, 6.46, 8.885], [9.324, 1.555, 11.336], [4.386, 8.223, 7.444], [10.431, 0.8, 12.219], [6.209, 0.022, 7.363], [9.629, 0.896, 9.817], [0.701, 8.116, 7.186], [10.209, 9.089, 5.167], [0.585, 4.602, 10.011], [1.759, 7.176, 14.207], [6.171, 10.5, 5.733], [0.667, 1.459, 7.623], [8.338, 5.387, 10.328], [4.745, 4.972, 11.935], [4.372, 7.888, 9.926], [5.818, 1.536, 5.272], [7.659, 10.104, 5.158], [1.819, 3.884, 7.874], [4.148, 8.184, 5.822], [5.887, 1.155, 8.473], [1.2, 8.951, 5.882], [4.926, 4.071, 5.719], [9.696, 1.158, 8.214], [5.078, 9.391, 5.232], [5.28, 5.88, 14.269], [4.814, 3.954, 10.647], [1.77, 10.483, 5.893], [5.759, 2.565, 7.682], [3.942, 8.134, 19.321], [4.051, 2.88, 22.712], [0.051, 9.883, 21.124], [6.496, 4.618, 19.514], [3.77, 9.702, 17.407], [5.125, 9.899, 18.965], [6.717, 8.129, 21.61], [3.722, 6.453, 17.492], [4.054, 6.378, 22.711], [2.908, 1.13, 23.134], [9.203, 1.072, 18.913], [5.35, 8.128, 23.082], [1.186, 8.121, 19.489], [0.053, 6.382, 21.124], [5.302, 9.882, 21.126], [8.92, 6.339, 17.43], [0.098, 4.629, 23.079], [7.827, 2.879, 21.321], [7.83, 6.38, 21.319], [2.443, 4.819, 17.697], [6.447, 8.095, 19.349], [1.182, 8.383, 13.348], [2.671, 4.331, 15.799], [5.094, 6.375, 19.003], [9.1, 3.096, 17.366], [1.19, 1.104, 19.422], [8.158, 4.63, 23.132], [10.265, 6.433, 19.02], [5.299, 2.881, 21.125], [2.909, 8.13, 23.133], [1.401, 2.846, 17.509], [9.148, 8.208, 19.137], [0.048, 2.878, 21.121], [9.303, 2.878, 22.709], [2.907, 4.63, 23.137], [6.633, 10.022, 17.674], [5.349, 4.629, 23.082], [9.306, 9.879, 22.712], [6.461, 1.207, 19.502], [9.302, 6.378, 22.709], [0.101, 1.131, 23.081], [7.84, 4.674, 17.931], [1.466, 4.63, 21.608], [2.579, 9.881, 21.322], [2.45, 0.891, 17.447], [5.302, 6.379, 21.124], [2.134, 2.629, 13.409], [9.169, 9.587, 16.949], [1.216, 4.6, 19.436], [8.16, 1.132, 23.136], [4.053, 9.88, 22.711], [6.716, 1.13, 21.611], [6.452, 6.244, 17.543], [-0.175, 9.858, 18.96], [7.645, 8.064, 17.598], [6.48, 2.969, 17.441], [2.576, 2.881, 21.323], [2.58, 6.379, 21.322], [5.257, 2.858, 19.067], [5.349, 1.131, 23.083], [1.466, 1.129, 21.607], [2.477, 8.092, 17.857], [4.003, 4.43, 18.911], [7.828, 9.88, 21.328], [1.468, 8.13, 21.608], [4.0, 1.34, 18.692], [8.159, 8.127, 23.136], [0.1, 8.131, 23.08], [6.715, 4.63, 21.608], [9.205, 4.648, 19.371], [7.708, 1.297, 17.551], [-0.064, 2.864, 18.982], [4.651, 8.008, 15.633], [2.903, 10.394, 9.152], [1.937, 10.773, 13.486], [2.547, 7.804, 15.533], [0.611, 3.055, 15.171], [10.187, 8.761, 11.404], [1.168, 6.41, 17.569], [1.243, 9.766, 17.526], [9.178, 9.427, 14.218], [8.353, 6.608, 14.008], [6.956, 4.653, 14.415], [7.193, 8.618, 13.464], [3.871, 3.47, 14.45], [8.104, 0.993, 15.644], [2.878, 1.25, 15.603], [2.856, 6.313, 13.313], [9.146, 4.177, 14.34], [6.647, 8.25, 15.789]]}, "run_times": ["melt and quench of 2 cells with the learned potential PET-MAD, 64 runs (162 atoms): 2,483 to 5,645 s each on 4 vCPUs (AMD EPYC, Intel Xeon).", "r²SCAN relaxation, 117 runs (162 atoms): 129 to 1,489 s each on 16 vCPUs (AMD EPYC, Intel Xeon).", "HSE06 single point, 3 runs (162 atoms): 426 to 849 s each on 16 vCPUs (AMD EPYC, Intel Xeon)."]}